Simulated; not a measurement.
{"formula": "Nb3Au", "space_group": "Pm-3n", "property": "relaxed structure and ground state", "method": {"name": "AM05", "program": "VASP 6.6.1", "in_general": "The crystal is relaxed with density functional theory in VASP, a plane-wave PAW code, using AM05, a GGA functional, with spin. DFT starts from a learned potential's guess (PET-MAD or PET-OMat) where that lies near the starting structure, and from the starting structure too where the guess goes far. A few collinear magnetic orders are tried wherever a moment survives, and the relaxation keeps the starting symmetry unless such an order lowers it. All this is at 0 K, for perfectly ordered crystals, without zero-point energy, spin–orbit coupling, a Hubbard U or long-range dispersion forces. VASP gives the energies, forces and stresses, and our own optimiser moves the atoms and the cell, with the stress corrected for the finite cutoff."}, "structure": {"cell": {"a": 5.169}, "sites": [["Nb", "6c", 0.25, 0, 0.5], ["Au", "2a", 0, 0, 0]], "relaxed_in": "AM05", "starting_structure": "a measured one from the Crystallography Open Database", "before_relaxation": {"space_group": "Pm-3n", "cell": {"a": 5.208}, "sites": [["Nb", "6c", 0.25, 0, 0.5], ["Au", "2a", 0, 0, 0]]}}, "values": {"volume_Å3_per_atom": 17.26, "density_g_per_cm3": 11.44, "formation_energy_eV_per_atom": -0.127, "band_gap_eV": 0.0, "magnetic_order": "none"}, "measured": ["Measured at an unlisted temperature: a = 5.208 Å (Flükiger et al., Physics Letters A, 1969; COD 1510254). The relaxed volume is 2.2% smaller."], "notes_on_the_results": {"notes": ["Relaxed Nb₃Au: space group Pm-3n, 8 atoms in the primitive cell, 17.26 Å³ per atom, 11.44 g/cm³", "Neighbours: Nb has 10 Nb (2 at 2.58 and 8 at 3.17 Å) and 4 Au at 2.89 Å. Au has 12 Nb at 2.89 Å [icosahedron].", "Formation energy: −0.127 eV per atom, from bcc Nb (space group Im-3m) and fcc Au (space group Fm-3m).", "Magnetism: no moments. No lower state came from starting with parallel or opposed spins.", "Band gap (AM05): none, so it is a metal. The density of states at the Fermi level, averaged over about 0.1 eV, is 1.62 per eV per atom."]}, "run_times": {"this_calculation": ["VASP, AM05 single point, 6 runs (8 atoms): from 24 s (32 k-points, spin-polarised, light settings) to 76 s (256 k-points, spin-polarised, light settings) on 16 vCPUs, summing to 5.2 min.", "VASP, AM05 single point, 3 runs (16 atoms, 128 k-points, spin-polarised, light settings): 3.2 to 5.1 min each on 32 vCPUs (AMD EPYC), summing to 12 min.", "The learned potential PET-OMat, finite-difference Hessian to precondition DFT's relaxation (8 atoms): 13 s on 4 vCPUs (AMD EPYC).", "VASP, AM05 relaxation (8 atoms, 128 k-points, 4 steps): 85 s on 16 vCPUs (Intel Xeon).", "VASP, AM05 single point with band energies (8 atoms, 500 k-points, bands at 44 k-points): 65 s on 16 vCPUs (AMD EPYC).", "Together these used 8.3 vCPU-hours."]}}